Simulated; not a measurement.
{"material": "amorphous Ga₂Zr₂O₇ on InGaAs₂", "family": "amorphous insulators on silicon, germanium and other cubic channels", "design": {"channel": "InGaAs2", "host": "Ga", "guest": "Zr", "share": 0.5, "nitrogen": 0}, "what": "one periodic stack of amorphous Ga₂Zr₂O₇ and InGaAs₂(001), with two interfaces", "formula": "Ga52In24Zr28As40O110", "method": "A stack is periodic, with two abrupt interfaces on InGaAs₂(001), and has no native oxide, interlayer, hydrogen or fixed charge. Both of the channel's faces end in Ga and In. The insulator has just enough extra anions to take the electrons of the faces' cut bonds. The channel is an unstrained, ordered cell of eight atoms, and not a random alloy. The insulator was melted and quenched between the faces by the learned potential PET-MAD, with every mass set to 25 u, under restraints that keep the channel whole, its back bonds free of anions, the anions apart and the film unpolarised. Then r²SCAN relaxed it for up to about eight steps at one k-point, with the channel's inner planes held, and lined up the two sides by the potentials at their atoms. The insulator's edges are medians over 6 cells of the glass alone, which PET-MAD quenched and r²SCAN relaxed. They are from PBE0 with 1/ε∞ of exact exchange, in one snapshot of PET-MAD's zero-point and 300 K vibrations. The channel's edges are HSE06's at r²SCAN's lattice, with the valence edge raised as spin–orbit coupling raises r²SCAN's. The code is our DFT code, but for the channel's lattice and spin–orbit shift and the glass's ε∞, which are VASP's.", "check_against_measurements": {"summary": "This method failed its check, against internal photoemission from one group on 12 channels and photoemission from seven groups on silicon. Between channels, a change in the insulator's conduction edge over the channel's valence edge was 0.68 eV off (root mean square), where 0.5 was allowed and predicting no change gives 0.70. A change of insulator was 0.69 eV off for electrons, against 0.64, and 0.87 for holes, against 0.92. Without silica, both were about twice as far off as predicting no change. Against internal photoemission, the conduction edges of insulators other than silica lay 0.5 eV too low on silicon, on average, and 0.5 eV too high on germanium. Barriers for holes were 0.7 eV too high on average, and Al₂O₃'s and HfO₂'s on silicon 0.9 to 2.3 eV too high. Nine of the alloy channels weren't compared, SiGe among them. The channel's gap, which the barrier for electrons subtracts, is unchecked, as are the density, the permittivity and the bonds.", "properties": {}}, "caveats": ["The potential feels no long-range field, and it sets where the ions near the interface end up, and so the interface's dipole. Melting eight pairs again in r²SCAN moved their mean barriers by up to 0.7 eV, and the standard errors leave that out.", "A stack has a gap if r²SCAN gives it over 0.3 eV at its one k-point. The others are averaged in, and the mean is unsound if they are the majority.", "By our own rule, a cell is partly crystallised if its cations' strongest Bragg peak is over half a perfect crystal's. Glassy ones have 0.15 to 0.4 of it, and some lie between.", "The hybrid's gaps of these glasses can miss those of real films by about 2 eV either way. Silica's is 9.9 eV against a measured 8.9 (Afanas'ev and Stesmans, 2000)."], "this_stack": {"electron_barrier_ev": 1.973, "hole_barrier_ev": 3.157, "r2scan_gap_at_one_k_point_ev": 1.383}, "mean_of_all_stacks": {"electron_barrier_ev": 2.18, "hole_barrier_ev": 2.948, "percent_with_a_gap": 100.0}, "partly_crystallised": false, "strongest_bragg_peak_of_the_cations": 0.183, "mean_atom_of_the_channel_faces": {"bonds_to_insulator_anions": 2.125, "bonds_to_insulator_cations": 0.062, "bonds_along_the_face": 0.0, "share_with_under_four_bonds": 0.0}, "largest_force_left_ev_angstrom": 0.094, "quench_ps": 13.8, "structure_from_learned_potential": {"lattice_angstrom": [[11.782, 0.0, 0.0], [0.0, 11.782, 0.0], [0.0, 0.0, 33.469]], "sites_fractional": [["Ga", 0.9922, 0.0468, 0.4429], ["In", 0.231, 0.2278, 0.454], ["Ga", 0.0396, 0.5152, 0.4366], ["In", 0.2529, 0.7483, 0.4381], ["Ga", 0.512, 0.0127, 0.4436], ["In", 0.7189, 0.2211, 0.4421], ["Ga", 0.5017, 0.508, 0.4302], ["In", 0.7312, 0.7108, 0.4416], ["As", 0.1243, 0.3619, 0.3967], ["As", 0.3803, 0.1299, 0.4021], ["As", 0.1147, 0.8913, 0.4022], ["As", 0.387, 0.6357, 0.3897], ["As", 0.6155, 0.3681, 0.3951], ["As", 0.8749, 0.1347, 0.393], ["As", 0.6187, 0.8693, 0.3997], ["As", 0.8974, 0.6274, 0.3981], ["Ga", 0.0001, 0.2533, 0.3516], ["In", 0.2523, 0.003, 0.3544], ["Ga", 0.0055, 0.7598, 0.3539], ["In", 0.2488, 0.4979, 0.3519], ["Ga", 0.4951, 0.25, 0.3529], ["In", 0.7491, 0.9942, 0.353], ["Ga", 0.507, 0.7567, 0.3504], ["In", 0.7542, 0.4995, 0.3534], ["As", 0.1151, 0.125, 0.308], ["As", 0.385, 0.375, 0.308], ["As", 0.1151, 0.625, 0.308], ["As", 0.385, 0.875, 0.308], ["As", 0.6151, 0.125, 0.308], ["As", 0.885, 0.375, 0.308], ["As", 0.6151, 0.625, 0.308], ["As", 0.885, 0.875, 0.308], ["Ga", 0.0, 0.0, 0.264], ["In", 0.25, 0.25, 0.264], ["Ga", 0.0, 0.5, 0.264], ["In", 0.25, 0.75, 0.264], ["Ga", 0.5, 0.0, 0.264], ["In", 0.75, 0.25, 0.264], ["Ga", 0.5, 0.5, 0.264], ["In", 0.75, 0.75, 0.264], ["As", 0.1151, 0.375, 0.22], ["As", 0.385, 0.125, 0.22], ["As", 0.1151, 0.875, 0.22], ["As", 0.385, 0.625, 0.22], ["As", 0.6151, 0.375, 0.22], ["As", 0.885, 0.125, 0.22], ["As", 0.6151, 0.875, 0.22], ["As", 0.885, 0.625, 0.22], ["Ga", 0.0, 0.25, 0.176], ["In", 0.25, 0.0, 0.176], ["Ga", 0.0, 0.75, 0.176], ["In", 0.25, 0.5, 0.176], ["Ga", 0.5, 0.25, 0.176], ["In", 0.75, 0.0, 0.176], ["Ga", 0.5, 0.75, 0.176], ["In", 0.75, 0.5, 0.176], ["As", 0.1151, 0.125, 0.132], ["As", 0.385, 0.375, 0.132], ["As", 0.1151, 0.625, 0.132], ["As", 0.385, 0.875, 0.132], ["As", 0.6151, 0.125, 0.132], ["As", 0.885, 0.375, 0.132], ["As", 0.6151, 0.625, 0.132], ["As", 0.885, 0.875, 0.132], ["Ga", 0.9991, 0.0003, 0.0898], ["In", 0.2492, 0.252, 0.0871], ["Ga", 0.0024, 0.5005, 0.0876], ["In", 0.2511, 0.7485, 0.0859], ["Ga", 0.4998, 0.006, 0.0878], ["In", 0.748, 0.2501, 0.088], ["Ga", 0.5013, 0.5048, 0.0869], ["In", 0.7475, 0.7495, 0.0849], ["As", 0.1228, 0.3834, 0.0423], ["As", 0.3878, 0.1333, 0.0404], ["As", 0.1117, 0.8823, 0.0449], ["As", 0.3913, 0.6318, 0.0402], ["As", 0.6313, 0.3903, 0.0451], ["As", 0.884, 0.1203, 0.0457], ["As", 0.6075, 0.8865, 0.0422], ["As", 0.8904, 0.6198, 0.0414], ["Ga", 0.0059, 0.2453, 0.0058], ["In", 0.2483, 0.0036, 0.0004], ["Ga", 0.9906, 0.7679, 0.9995], ["In", 0.268, 0.4979, 0.9948], ["Ga", 0.4928, 0.2891, 0.0052], ["In", 0.7694, 0.9827, 0.9992], ["Ga", 0.4837, 0.7801, 0.9937], ["In", 0.786, 0.478, 0.9902], ["O", 0.8005, 0.69, 0.7263], ["O", 0.182, 0.8749, 0.6701], ["O", 0.0582, 0.1734, 0.4707], ["O", 0.1761, 0.0881, 0.8201], ["O", 0.5819, 0.6529, 0.6535], ["O", 0.3396, 0.6982, 0.4913], ["Ga", 0.7099, 0.8922, 0.5692], ["Zr", 0.2603, 0.9405, 0.8189], ["Ga", 0.2517, 0.278, 0.8541], ["Ga", 0.0865, 0.3316, 0.6081], ["O", 0.0849, 0.318, 0.5542], ["O", 0.8802, 0.2426, 0.5585], ["O", 0.5452, 0.1092, 0.6395], ["Ga", 0.6685, 0.1972, 0.6629], ["Ga", 0.496, 0.4162, 0.8401], ["O", 0.8347, 0.0915, 0.8537], ["Ga", 0.0883, 0.4749, 0.7357], ["O", 0.9859, 0.0836, 0.7875], ["O", 0.279, 0.8925, 0.5476], ["Zr", 0.0226, 0.8359, 0.6551], ["Ga", 0.9248, 0.6188, 0.5137], ["Zr", 0.4275, 0.8214, 0.5218], ["Zr", 0.9793, 0.3035, 0.504], ["O", 0.3544, 0.5153, 0.7452], ["Zr", 0.3013, 0.8958, 0.7168], ["O", 0.4237, 0.922, 0.4752], ["O", 0.3581, 0.6818, 0.9126], ["Ga", 0.535, 0.4363, 0.9402], ["O", 0.101, 0.1434, 0.9799], ["O", 0.4784, 0.0679, 0.9239], ["O", 0.8417, 0.9673, 0.5598], ["O", 0.0592, 0.023, 0.5553], ["O", 0.5507, 0.0958, 0.779], ["Ga", 0.606, 0.4853, 0.6458], ["O", 0.935, 0.7511, 0.7893], ["Zr", 0.6343, 0.6595, 0.7123], ["Zr", 0.6227, 0.1494, 0.9203], ["O", 0.3227, 0.7228, 0.7185], ["O", 0.2886, 0.0408, 0.6048], ["O", 0.3434, 0.849, 0.777], ["O", 0.3997, 0.2852, 0.832], ["O", 0.6631, 0.5211, 0.9478], ["Ga", 0.8546, 0.9848, 0.8963], ["O", 0.6433, 0.3315, 0.6317], ["Zr", 0.3881, 0.1815, 0.6201], ["O", 0.7789, 0.6506, 0.5017], ["Zr", 0.0073, 0.1394, 0.8459], ["O", 0.347, 0.8395, 0.9761], ["O", 0.7484, 0.7392, 0.583], ["O", 0.3237, 0.4671, 0.6694], ["O", 0.0261, 0.554, 0.7766], ["O", 0.9547, 0.5894, 0.568], ["Ga", 0.8786, 0.6136, 0.7671], ["Ga", 0.7025, 0.0807, 0.7569], ["Zr", 0.2826, 0.5302, 0.4983], ["O", 0.3765, 0.2401, 0.6755], ["O", 0.2419, 0.1697, 0.8949], ["O", 0.6056, 0.7633, 0.9601], ["O", 0.0124, 0.2138, 0.9035], ["O", 0.1021, 0.8592, 0.8152], ["Ga", 0.0168, 0.5321, 0.6588], ["Ga", 0.8985, 0.308, 0.9222], ["O", 0.4847, 0.4971, 0.6081], ["O", 0.6515, 0.0841, 0.7039], ["O", 0.8026, 0.8386, 0.8966], ["O", 0.5903, 0.8598, 0.5373], ["O", 0.7643, 0.2862, 0.7013], ["O", 0.7565, 0.2774, 0.9019], ["O", 0.3931, 0.0403, 0.8433], ["O", 0.9447, 0.9658, 0.6343], ["O", 0.8898, 0.3271, 0.9772], ["Zr", 0.7589, 0.7343, 0.9395], ["Zr", 0.9999, 0.9238, 0.7699], ["O", 0.7565, 0.0464, 0.9386], ["O", 0.4074, 0.4609, 0.4693], ["Ga", 0.2736, 0.6107, 0.6855], ["O", 0.2652, 0.1591, 0.5222], ["O", 0.8817, 0.6141, 0.9456], ["O", 0.112, 0.7951, 0.602], ["O", 0.7486, 0.2184, 0.7776], ["O", 0.9148, 0.306, 0.8396], ["O", 0.8517, 0.8313, 0.9803], ["O", 0.9403, 0.668, 0.6463], ["Zr", 0.5719, 0.7108, 0.5955], ["O", 0.5438, 0.6809, 0.7591], ["O", 0.4168, 0.4078, 0.9782], ["Zr", 0.6814, 0.3687, 0.7491], ["Ga", 0.1117, 0.1055, 0.9263], ["O", 0.1161, 0.282, 0.8214], ["Ga", 0.091, 0.6832, 0.5652], ["O", 0.1838, 0.5335, 0.9433], ["Zr", 0.0764, 0.6833, 0.822], ["O", 0.9962, 0.5656, 0.8547], ["O", 0.1805, 0.3534, 0.7413], ["O", 0.6274, 0.4854, 0.7017], ["O", 0.8018, 0.959, 0.7622], ["Ga", 0.2208, 0.0371, 0.5524], ["O", 0.2249, 0.9907, 0.9391], ["O", 0.4294, 0.5536, 0.8263], ["O", 0.6531, 0.4213, 0.5428], ["O", 0.7795, 0.494, 0.7674], ["O", 0.0341, 0.1981, 0.6315], ["O", 0.6156, 0.5806, 0.4591], ["O", 0.5761, 0.2781, 0.9562], ["O", 0.9222, 0.3906, 0.6265], ["O", 0.5137, 0.3017, 0.7373], ["Ga", 0.0373, 0.4078, 0.854], ["Zr", 0.3815, 0.6562, 0.7751], ["O", 0.1209, 0.5921, 0.6986], ["O", 0.0857, 0.7468, 0.9557], ["O", 0.2834, 0.6633, 0.6327], ["O", 0.3131, 0.1892, 0.7524], ["Zr", 0.9329, 0.0964, 0.5951], ["O", 0.4564, 0.4486, 0.893], ["O", 0.0137, 0.005, 0.8924], ["O", 0.6058, 0.1663, 0.8606], ["O", 0.8068, 0.1842, 0.6315], ["Ga", 0.8424, 0.6336, 0.604], ["O", 0.9767, 0.4869, 0.4887], ["Ga", 0.6482, 0.5596, 0.513], ["O", 0.6588, 0.8418, 0.6995], ["Zr", 0.3073, 0.573, 0.872], ["O", 0.205, 0.4292, 0.8657], ["Ga", 0.4861, 0.1496, 0.8256], ["O", 0.198, 0.3671, 0.4923], ["O", 0.1639, 0.5942, 0.4566], ["O", 0.6297, 0.3708, 0.8173], ["O", 0.1634, 0.9811, 0.748], ["O", 0.4316, 0.0087, 0.7132], ["O", 0.1251, 0.4776, 0.6243], ["O", 0.7388, 0.5197, 0.6122], ["Zr", 0.7829, 0.3477, 0.5944], ["Zr", 0.2973, 0.5046, 0.6067], ["Zr", 0.3461, 0.3587, 0.7189], ["O", 0.2106, 0.5893, 0.5561], ["Zr", 0.5548, 0.9536, 0.6673], ["O", 0.9271, 0.9509, 0.4772], ["O", 0.355, 0.4336, 0.5481], ["O", 0.1508, 0.6888, 0.8826], ["Zr", 0.9278, 0.2687, 0.6797], ["Ga", 0.3433, 0.0413, 0.8982], ["O", 0.5419, 0.6361, 0.5417], ["Zr", 0.1432, 0.1764, 0.7633], ["Ga", 0.2454, 0.3031, 0.5434], ["Zr", 0.286, 0.8466, 0.6138], ["O", 0.9739, 0.4298, 0.6995], ["O", 0.2813, 0.8922, 0.877], ["Zr", 0.0411, 0.591, 0.9194], ["O", 0.4724, 0.2517, 0.5765], ["O", 0.9556, 0.8647, 0.7122], ["O", 0.6177, 0.1017, 0.4657], ["O", 0.0113, 0.7582, 0.5232], ["Zr", 0.7531, 0.253, 0.8394], ["O", 0.4017, 0.8741, 0.6592], ["O", 0.242, 0.6483, 0.8148], ["O", 0.0235, 0.1947, 0.7191], ["O", 0.9865, 0.4282, 0.9081], ["Ga", 0.9663, 0.9151, 0.5268], ["Ga", 0.4605, 0.1473, 0.7357], ["O", 0.2565, 0.3091, 0.6024], ["Ga", 0.799, 0.8493, 0.7234], ["O", 0.6202, 0.886, 0.6163], ["Zr", 0.2419, 0.7982, 0.9266], ["Ga", 0.508, 0.3964, 0.564], ["O", 0.8345, 0.2923, 0.4802], ["O", 0.4196, 0.7765, 0.585]]}, "structure_after_r2scan": {"lattice_angstrom": [[11.782, 0.0, 0.0], [0.0, 11.782, 0.0], [0.0, 0.0, 33.469]], "sites_fractional": [["Ga", 0.9854, 0.038, 0.4422], ["In", 0.2237, 0.2198, 0.4539], ["Ga", 0.0332, 0.5079, 0.4368], ["In", 0.2444, 0.7386, 0.4378], ["Ga", 0.5086, 0.0069, 0.4443], ["In", 0.7133, 0.2162, 0.4421], ["Ga", 0.4931, 0.5039, 0.43], ["In", 0.7245, 0.7032, 0.443], ["As", 0.1192, 0.3562, 0.397], ["As", 0.3777, 0.1271, 0.4028], ["As", 0.1111, 0.8867, 0.4024], ["As", 0.3816, 0.6326, 0.3893], ["As", 0.6107, 0.3651, 0.3956], ["As", 0.8701, 0.1315, 0.3928], ["As", 0.6141, 0.8627, 0.4007], ["As", 0.8931, 0.6253, 0.3988], ["Ga", 0.9964, 0.2493, 0.3514], ["In", 0.2505, 0.0, 0.3549], ["Ga", 0.0024, 0.7567, 0.354], ["In", 0.2442, 0.4925, 0.3523], ["Ga", 0.4929, 0.2469, 0.3528], ["In", 0.7444, 0.9893, 0.3536], ["Ga", 0.5041, 0.7537, 0.3505], ["In", 0.751, 0.4964, 0.3541], ["As", 0.1151, 0.125, 0.308], ["As", 0.385, 0.375, 0.308], ["As", 0.1151, 0.625, 0.308], ["As", 0.385, 0.875, 0.308], ["As", 0.6151, 0.125, 0.308], ["As", 0.885, 0.375, 0.308], ["As", 0.6151, 0.625, 0.308], ["As", 0.885, 0.875, 0.308], ["Ga", 0.0, 0.0, 0.264], ["In", 0.25, 0.25, 0.264], ["Ga", 0.0, 0.5, 0.264], ["In", 0.25, 0.75, 0.264], ["Ga", 0.5, 0.0, 0.264], ["In", 0.75, 0.25, 0.264], ["Ga", 0.5, 0.5, 0.264], ["In", 0.75, 0.75, 0.264], ["As", 0.1151, 0.375, 0.22], ["As", 0.385, 0.125, 0.22], ["As", 0.1151, 0.875, 0.22], ["As", 0.385, 0.625, 0.22], ["As", 0.6151, 0.375, 0.22], ["As", 0.885, 0.125, 0.22], ["As", 0.6151, 0.875, 0.22], ["As", 0.885, 0.625, 0.22], ["Ga", 0.0, 0.25, 0.176], ["In", 0.25, 0.0, 0.176], ["Ga", 0.0, 0.75, 0.176], ["In", 0.25, 0.5, 0.176], ["Ga", 0.5, 0.25, 0.176], ["In", 0.75, 0.0, 0.176], ["Ga", 0.5, 0.75, 0.176], ["In", 0.75, 0.5, 0.176], ["As", 0.1151, 0.125, 0.132], ["As", 0.385, 0.375, 0.132], ["As", 0.1151, 0.625, 0.132], ["As", 0.385, 0.875, 0.132], ["As", 0.6151, 0.125, 0.132], ["As", 0.885, 0.375, 0.132], ["As", 0.6151, 0.625, 0.132], ["As", 0.885, 0.875, 0.132], ["Ga", 0.9978, 0.0005, 0.0898], ["In", 0.2472, 0.2549, 0.0869], ["Ga", 0.0003, 0.5017, 0.0875], ["In", 0.2508, 0.7486, 0.0856], ["Ga", 0.498, 0.0064, 0.0879], ["In", 0.7467, 0.2512, 0.0882], ["Ga", 0.4991, 0.5051, 0.0868], ["In", 0.7457, 0.7507, 0.0853], ["As", 0.1179, 0.3842, 0.0409], ["As", 0.385, 0.1339, 0.0402], ["As", 0.108, 0.8806, 0.0446], ["As", 0.3877, 0.6286, 0.0395], ["As", 0.6282, 0.3903, 0.0448], ["As", 0.8794, 0.118, 0.0457], ["As", 0.6036, 0.8842, 0.0422], ["As", 0.8841, 0.6182, 0.0415], ["Ga", 0.9979, 0.2448, 0.0061], ["In", 0.2298, 0.0188, 0.0018], ["Ga", 0.985, 0.7641, 0.0001], ["In", 0.2626, 0.4968, 0.9926], ["Ga", 0.4883, 0.2893, 0.0053], ["In", 0.765, 0.979, 0.9991], ["Ga", 0.4803, 0.7752, 0.9937], ["In", 0.7786, 0.4773, 0.9895], ["O", 0.785, 0.6784, 0.7274], ["O", 0.171, 0.8661, 0.6702], ["O", 0.0508, 0.1656, 0.4701], ["O", 0.1648, 0.0749, 0.8198], ["O", 0.5748, 0.6424, 0.652], ["O", 0.3339, 0.6915, 0.4911], ["Ga", 0.7026, 0.8837, 0.5706], ["Zr", 0.2501, 0.9298, 0.8205], ["Ga", 0.2411, 0.269, 0.8528], ["Ga", 0.0757, 0.3215, 0.6081], ["O", 0.0757, 0.3073, 0.5543], ["O", 0.871, 0.2313, 0.5586], ["O", 0.5319, 0.1037, 0.6419], ["Ga", 0.6593, 0.1866, 0.6633], ["Ga", 0.4851, 0.4081, 0.8395], ["O", 0.8248, 0.087, 0.8534], ["Ga", 0.0799, 0.4637, 0.7363], ["O", 0.974, 0.0732, 0.7879], ["O", 0.2681, 0.8811, 0.5481], ["Zr", 0.0123, 0.8246, 0.6555], ["Ga", 0.9174, 0.6088, 0.514], ["Zr", 0.4167, 0.8143, 0.5224], ["Zr", 0.974, 0.2948, 0.5034], ["O", 0.3235, 0.5127, 0.7418], ["Zr", 0.2891, 0.8885, 0.7167], ["O", 0.4227, 0.9192, 0.4776], ["O", 0.3521, 0.6831, 0.9077], ["Ga", 0.5285, 0.432, 0.9395], ["O", 0.0947, 0.1435, 0.9796], ["O", 0.4693, 0.0641, 0.9237], ["O", 0.8322, 0.9592, 0.5587], ["O", 0.0501, 0.0128, 0.5552], ["O", 0.5432, 0.0865, 0.78], ["Ga", 0.597, 0.4746, 0.645], ["O", 0.9237, 0.7397, 0.789], ["Zr", 0.6204, 0.6493, 0.7115], ["Zr", 0.6144, 0.1445, 0.9207], ["O", 0.3099, 0.7173, 0.7181], ["O", 0.2789, 0.0307, 0.6048], ["O", 0.3307, 0.8393, 0.7774], ["O", 0.3908, 0.2757, 0.8326], ["O", 0.6554, 0.5172, 0.9468], ["Ga", 0.8455, 0.9809, 0.8959], ["O", 0.635, 0.3204, 0.6321], ["Zr", 0.3746, 0.1709, 0.6204], ["O", 0.7706, 0.6364, 0.5028], ["Zr", 0.9981, 0.1312, 0.8457], ["O", 0.3437, 0.8275, 0.9743], ["O", 0.7438, 0.7326, 0.5857], ["O", 0.3154, 0.4525, 0.6686], ["O", 0.0167, 0.5442, 0.7766], ["O", 0.9469, 0.5787, 0.5682], ["Ga", 0.8685, 0.6025, 0.7671], ["Ga", 0.6949, 0.0714, 0.7575], ["Zr", 0.2762, 0.5219, 0.4988], ["O", 0.3501, 0.2276, 0.6756], ["O", 0.2307, 0.162, 0.8939], ["O", 0.6027, 0.7609, 0.96], ["O", 0.0003, 0.2059, 0.9036], ["O", 0.0912, 0.8502, 0.8143], ["Ga", 0.0097, 0.5213, 0.6594], ["Ga", 0.8901, 0.3032, 0.9226], ["O", 0.4736, 0.4795, 0.6088], ["O", 0.6462, 0.0715, 0.7043], ["O", 0.796, 0.8346, 0.8953], ["O", 0.5843, 0.8354, 0.5398], ["O", 0.7543, 0.2758, 0.7016], ["O", 0.7484, 0.2739, 0.9015], ["O", 0.3841, 0.0314, 0.8437], ["O", 0.9348, 0.9532, 0.6335], ["O", 0.8811, 0.3242, 0.9773], ["Zr", 0.7541, 0.7323, 0.9388], ["Zr", 0.9885, 0.9142, 0.7696], ["O", 0.7492, 0.0418, 0.9383], ["O", 0.4009, 0.4542, 0.4695], ["Ga", 0.2679, 0.5951, 0.6878], ["O", 0.2552, 0.1484, 0.5222], ["O", 0.8754, 0.6097, 0.9449], ["O", 0.103, 0.7829, 0.6028], ["O", 0.7388, 0.2099, 0.7778], ["O", 0.9064, 0.3015, 0.8396], ["O", 0.848, 0.8289, 0.9796], ["O", 0.9316, 0.6557, 0.647], ["Zr", 0.5662, 0.7004, 0.5935], ["O", 0.528, 0.6626, 0.7584], ["O", 0.4116, 0.4065, 0.9779], ["Zr", 0.6711, 0.3589, 0.7488], ["Ga", 0.1026, 0.1002, 0.926], ["O", 0.1058, 0.2684, 0.8204], ["Ga", 0.0824, 0.6731, 0.5655], ["O", 0.1927, 0.5327, 0.9374], ["Zr", 0.0649, 0.675, 0.8226], ["O", 0.984, 0.5568, 0.8552], ["O", 0.1678, 0.3384, 0.7411], ["O", 0.6167, 0.4754, 0.7014], ["O", 0.7915, 0.9479, 0.7627], ["Ga", 0.2114, 0.0265, 0.5527], ["O", 0.2162, 0.9871, 0.9408], ["O", 0.4134, 0.5397, 0.8241], ["O", 0.6432, 0.4047, 0.542], ["O", 0.7729, 0.4799, 0.767], ["O", 0.0242, 0.1874, 0.6313], ["O", 0.6071, 0.5749, 0.4593], ["O", 0.5687, 0.2745, 0.9557], ["O", 0.9119, 0.3799, 0.6262], ["O", 0.5007, 0.2907, 0.7359], ["Ga", 0.0277, 0.4002, 0.8544], ["Zr", 0.3647, 0.649, 0.7746], ["O", 0.1126, 0.5801, 0.6989], ["O", 0.081, 0.7349, 0.9573], ["O", 0.2757, 0.6511, 0.6343], ["O", 0.303, 0.1773, 0.7542], ["Zr", 0.9241, 0.0855, 0.5948], ["O", 0.4479, 0.4461, 0.8923], ["O", 0.005, 0.999, 0.892], ["O", 0.5972, 0.1626, 0.8611], ["O", 0.7972, 0.1726, 0.6315], ["Ga", 0.8344, 0.6209, 0.6045], ["O", 0.9715, 0.4784, 0.4888], ["Ga", 0.64, 0.544, 0.5128], ["O", 0.6452, 0.8309, 0.7004], ["Zr", 0.2972, 0.5634, 0.8731], ["O", 0.1927, 0.4186, 0.8639], ["Ga", 0.478, 0.1402, 0.8267], ["O", 0.1912, 0.3588, 0.4923], ["O", 0.1582, 0.5865, 0.4568], ["O", 0.6186, 0.3632, 0.8164], ["O", 0.149, 0.9722, 0.7467], ["O", 0.4207, 0.0006, 0.7139], ["O", 0.1158, 0.4669, 0.6242], ["O", 0.7284, 0.5083, 0.6105], ["Zr", 0.7734, 0.3344, 0.5941], ["Zr", 0.289, 0.4936, 0.607], ["Zr", 0.3327, 0.3452, 0.7183], ["O", 0.2039, 0.5816, 0.5563], ["Zr", 0.5444, 0.9453, 0.6679], ["O", 0.9217, 0.9399, 0.4763], ["O", 0.3459, 0.4222, 0.5482], ["O", 0.1352, 0.6866, 0.8826], ["Zr", 0.9177, 0.2574, 0.6797], ["Ga", 0.3334, 0.0348, 0.899], ["O", 0.5335, 0.6152, 0.5431], ["Zr", 0.1315, 0.1639, 0.7629], ["Ga", 0.2364, 0.2926, 0.5434], ["Zr", 0.2774, 0.8324, 0.6146], ["O", 0.9668, 0.4167, 0.6995], ["O", 0.2682, 0.8889, 0.8787], ["Zr", 0.0344, 0.5848, 0.9191], ["O", 0.4601, 0.2383, 0.5764], ["O", 0.9414, 0.8529, 0.7121], ["O", 0.6155, 0.0946, 0.4661], ["O", 0.0021, 0.7483, 0.5233], ["Zr", 0.7442, 0.2489, 0.8395], ["O", 0.3913, 0.8657, 0.6599], ["O", 0.2309, 0.6419, 0.8161], ["O", 0.0111, 0.18, 0.7187], ["O", 0.9852, 0.4204, 0.9097], ["Ga", 0.9573, 0.9056, 0.5264], ["Ga", 0.4495, 0.1359, 0.738], ["O", 0.246, 0.2983, 0.6021], ["Ga", 0.7857, 0.8377, 0.7241], ["O", 0.6119, 0.8841, 0.6168], ["Zr", 0.2358, 0.7918, 0.9285], ["Ga", 0.4984, 0.3825, 0.5639], ["O", 0.8285, 0.2862, 0.4803], ["O", 0.4119, 0.7662, 0.5857]]}, "definitions": "The barrier for holes is the channel's valence edge less the insulator's, and that for electrons is the insulator's conduction edge less the channel's. By our own rule, the glass's valence edge passes over one filled level for every 20 anions, which in oxides usually puts it 0.2 to 0.7 eV under the highest, and with nitrogen can put it further. Its conduction edge passes over up to as many empty levels that are spread over fewer than ten atoms.", "run_times": ["r²SCAN and HSE06 on the channel's crystal in our DFT code (8 atoms): 279 s on 16 vCPUs (AMD EPYC).", "melt, quench and vibrations of the glass with PET-MAD, 6 runs (110 atoms): 1,661 to 1,994 s each on 4 vCPUs (AMD EPYC).", "r²SCAN relaxation of the glass in our DFT code, 6 runs (110 atoms): 145 to 671 s each on 16 vCPUs (AMD EPYC, Intel Xeon).", "levels of the glass in our DFT code, once with HSE06 and twice with dielectric-dependent PBE0, 6 runs (110 atoms): 253 to 833 s each on 16 vCPUs (AMD EPYC, Intel Xeon).", "melt and quench of the insulator on the channel with PET-MAD, 10 runs (254 atoms): 651 to 1,298 s each on 16 vCPUs (AMD EPYC, Intel Xeon).", "r²SCAN relaxation of the stack in our DFT code, 10 runs (254 atoms): 235 to 556 s each on 16 vCPUs (AMD EPYC, Intel Xeon)."]}